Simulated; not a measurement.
{"formula": "CaLa2GeO6", "space_group": "R-3", "property": "band gap under pressure", "method": {"name": "r²SCAN, from cells of slightly less and more volume with the shape and atoms relaxed, at 0 K", "program": "dft", "known_error": "In our tests of r²SCAN on nine mostly stiff crystals without moments, the gap's dE/d ln V was on average 1.0 eV from the measured one and its dE/dP 7 meV per GPa, though a soft crystal's error per GPa can be many times that."}, "notes": ["The remaining notes are on the crystal's structure and ground state.", "The gap in r²SCAN is typically 20 to 30% too narrow, by our tests."], "values": {"gap_slope_with_pressure_meV_per_GPa": 25.2, "gap_slope_with_log_volume_eV": -3.57, "least_direct_gap_slope_with_log_volume_eV": -2.66, "hydrostatic_bulk_modulus_GPa": 141}, "structure": {"cell": {"a": 5.782, "c": 13.588}, "sites": [["Ca", "3a", 0, 0, 0], ["La", "6c", 0, 0, 0.2573], ["Ge", "3b", 0, 0, 0.5], ["O", "18f", 0.039, 0.4316, 0.2473]], "relaxed_in": "r²SCAN", "starting_structure": "a calculated one from the Alexandria database"}, "ground_state": {"method": "r²SCAN", "program": "dft", "energy_above_hull_meV_per_atom": 58, "band_gap_eV": 4.84, "magnetic_order": "none"}, "notes_on_the_results": {"notes": ["With 2% less and more volume (steps of 0.02 in ln V), and the shape and atoms relaxed, the pressure changes by +2.99 and −2.67 GPa, which is a bulk modulus of 141 GPa. Each 1% of volume changes a by 0.32% and c by 0.36%.", "The r²SCAN gap changes by +71 meV when squeezed and by −72 meV when stretched, so dE/d ln V is −3.57 eV and dE/dP is 25.2 meV per GPa.", "The least direct gap changes by +54 meV when squeezed and by −52 meV when stretched, so its dE/d ln V is −2.66 eV and its dE/dP is 18.8 meV per GPa."]}, "run_times": {"this_property": ["r²SCAN relaxation in a fixed cell, 5 runs (10 atoms, 7×7×7 k-mesh): from 8 s (2 steps) to 17 s (3 steps) on 16 vCPUs (Intel Xeon), summing to 56 s.", "r²SCAN single point with band energies, 3 runs (10 atoms, 4×4×4 k-mesh): from 10 s (bands at 48 k-points) to 10 s (bands at 45 k-points) on 4 vCPUs (Intel Xeon), summing to 30 s.", "Together these used 17 vCPU-minutes."]}}